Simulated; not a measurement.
{"formula": "IrAs3", "space_group": "Im-3", "property": "relaxed structure and ground state", "method": {"name": "r²SCANh", "program": "dft", "in_general": "The crystal is relaxed with density functional theory in a plane-wave PAW code, using r²SCANh, a hybrid of r²SCAN with a tenth of exact exchange, with spin. DFT starts from a learned potential's guess (PET-MAD or PET-OMat) where that lies near the starting structure, and from the starting structure too where the guess goes far. A few collinear magnetic orders are tried wherever a moment survives, and the relaxation keeps the starting symmetry unless such an order lowers it. All this is at 0 K, for perfectly ordered crystals, without zero-point energy, spin–orbit coupling, a Hubbard U or long-range dispersion forces. Here r²SCAN relaxes each crystal first and searches its magnetic orders. r²SCANh then relaxes it again on a coarser k-mesh, and its energy is corrected to the usual mesh by the change that r²SCAN shows between the two. That leaves an error of about 2 meV per atom in an insulator, and up to 20 in a metal. Where both functionals give a crystal no moments and a gap of over 0.15 eV, and r²SCAN shows that the coarser mesh displaces its structure, that is corrected in the same way."}, "structure": {"cell": {"a": 8.483}, "sites": [["Ir", "8c", 0.25, 0.25, 0.25], ["As", "24g", 0, 0.1449, 0.3482]], "relaxed_in": "r²SCANh", "starting_structure": "a measured one from the Crystallography Open Database", "before_relaxation": {"space_group": "Im-3", "cell": {"a": 8.467}, "sites": [["Ir", "8c", 0.25, 0.25, 0.25], ["As", "24g", 0, 0.1454, 0.3477]]}}, "values": {"volume_Å3_per_atom": 19.08, "density_g_per_cm3": 9.07, "formation_energy_eV_per_atom": -0.553, "band_gap_eV": 0.82, "least_direct_gap_eV": 0.86, "magnetic_order": "none"}, "measured": ["Measured at an unlisted temperature: a = 8.467 Å (Acta Chemica Scandinavica A 28, 99, 1974; COD 9016517). The relaxed volume is 0.6% larger. In the measured cell, the relaxed fractional coordinates put every atom within 0.01 Å of its measured place."], "notes_on_the_results": {"notes": ["Relaxed IrAs₃: space group Im-3, 16 atoms in the primitive cell, 19.08 Å³ per atom, 9.07 g/cm³", "Neighbours: Ir has 6 As at 2.45 Å [IrAs₆ octahedron, angles 84 to 96°]. As has 2 Ir at 2.45 Å and 2 As at 2.46 and 2.58 Å.", "Formation energy: −0.553 eV per atom, from fcc Ir (space group Fm-3m) and grey As (space group R-3m).", "Magnetism: no moments. No lower state with moments came from a search in r²SCAN, or from a start with high spins in r²SCANh.", "r²SCAN had relaxed the crystal to 19.29 Å³ per atom.", "Band gap (r²SCANh): 0.82 eV, indirect, from Γ to P. The least direct gap is 0.86 eV, at Γ. On this structure r²SCAN's gap is 0.43 eV, and direct."]}, "run_times": {"this_calculation": ["r²SCAN single point, 7 runs (16 atoms): from 6 s (32 k-points, light settings) to 28 s (6×6×6 k-mesh) on 4 vCPUs, summing to 1.8 min.", "r²SCAN relaxation (16 atoms, 4×4×4 k-mesh, 5 steps): 26 s on 4 vCPUs (Intel Xeon).", "r²SCANh single point, 3 runs (16 atoms): from 26 s (3×3×3 k-mesh) to 32 s (3×3×3 k-mesh, spin-polarised) on 16 vCPUs (AMD EPYC), summing to 84 s.", "r²SCANh single point (16 atoms, 3×3×3 k-mesh, spin-polarised): 74 s on 16 vCPUs (AMD EPYC).", "r²SCANh relaxation (16 atoms, 3×3×3 k-mesh, 5 steps): 41 s on 16 vCPUs (AMD EPYC).", "r²SCAN single point with band energies (16 atoms, 5×5×5 k-mesh, bands at 35 k-points): 6 s on 16 vCPUs (AMD EPYC).", "r²SCAN single point with band energies (16 atoms, 5×5×5 k-mesh, bands at 4 k-points): 17 s on 4 vCPUs (Intel Xeon).", "Together these used 65 vCPU-minutes."]}}